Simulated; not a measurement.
{"formula": "Zr2RhCu", "space_group": "Amm2", "property": "electric field gradients and quadrupole couplings", "method": {"name": "r²SCAN", "program": "dft", "known_error": "In our tests on 74 crystals, 83 quadrupole couplings of various elements lay typically 10% from the measured ones, and within 25% four times in five, though small ones can be far off."}, "notes": ["The gradients are for atoms at rest. Vzz is the tensor's principal value of largest size. A coupling is the size of eQVzz/h, for the isotope's tabulated quadrupole moment Q (Stone, IAEA, INDC(NDS)-0833, 2021). A site's number counts its element's sites in the structure's order."], "caution": "Some of these results are doubtful; see the notes after them.", "values": {"sites": {"Zr1": {"Vzz_1e21_V_per_m2": -4.35, "asymmetry": 0.49, "isotope": "91Zr", "quadrupole_coupling_size_MHz": 18.5, "highest_NQR_line_MHz": 5.32}, "Zr2": {"Vzz_1e21_V_per_m2": -2.24, "asymmetry": 0.36, "isotope": "91Zr", "quadrupole_coupling_size_MHz": 9.52, "highest_NQR_line_MHz": 2.79}, "Rh": {"Vzz_1e21_V_per_m2": 6.6, "asymmetry": 0.76}, "Cu": {"Vzz_1e21_V_per_m2": 4.48, "asymmetry": 0.24, "Vzz_axis": "along b", "isotope": "63Cu", "quadrupole_coupling_size_MHz": 23.8, "highest_NQR_line_MHz": 12.0}}}, "structure": {"cell": {"a": 4.192, "b": 3.363, "c": 10.179}, "sites": [["Zr", "2a", 0, 0, 0], ["Zr", "2b", 0.5, 0, 0.2811], ["Rh", "2a", 0, 0, 0.7265], ["Cu", "2b", 0.5, 0, 0.5557]], "relaxed_in": "r²SCAN", "starting_structure": "a calculated one from the Alexandria database"}, "ground_state": {"method": "r²SCAN", "program": "dft", "energy_above_hull_meV_per_atom": 23, "magnetic_order": "none"}, "notes_on_the_results": {"notes": ["By Löwdin's projections, Cu's d orbitals hold 9.62 electrons, and dxy + dx²−y² − (dxz + dyz)/2 − dz² is −0.02, with z along the axis of Vzz. These counts move charge from anions to cations, so they compare only between sites with like neighbours, and to about 0.03 electron. A positive imbalance makes Vzz more positive, but uneven p orbitals, which aren't counted, often outweigh it.", "At Zr1, Zr2 and Rh, a coarser mesh of k-points may change the gradient by up to a quarter, or by 0.04 × 10²¹ V/m² where it is small.", "The remaining notes are on the crystal's structure and ground state.", "The crystal's relaxation began in space group Pm with 4 atoms in the primitive cell, and ended within 0.03 Å of the higher symmetry of space group Amm2.", "The crystal lies 23 meV per atom above another structure of this formula, one from Alexandria in space group P2_1/m."]}, "run_times": {"this_property": ["r²SCAN single point with electric field gradients, 2 runs (4 atoms): 19 s (5,616 k-points) and 35 s (13,824 k-points) on 16 vCPUs (AMD EPYC).", "r²SCAN single point (4 atoms, 2,940 k-points): 55 s on 4 vCPUs (AMD EPYC).", "Together these used 18 vCPU-minutes."]}}